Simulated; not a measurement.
{"formula": "Na2NiHfO4", "space_group": "P2/m", "property": "band gap", "method": {"name": "HSE06, without phonons or spin–orbit coupling, but for the values that name the coupling", "program": "dft", "known_error": "In our tests on 44 magnetic insulators of 3d metals, HSE06 missed the measured gap, mostly an edge of absorption, by 0.7 eV on average, and was usually too wide."}, "notes": ["Whether the gap is direct is judged in the zone of the magnetic cell, which is twice as large as the crystal's primitive cell and folds its bands.", "Excitations within a partly filled d shell can absorb light far below this gap.", "That is with the moments along c, and is only an estimate, since a magnet's band edges may be other states in the two methods.", "The remaining notes are on the crystal's structure and ground state.", "r²SCAN+U can choose the wrong magnetic order, or give one to a crystal that really has none."], "structure": {"cell": {"a": 5.322, "b": 3.15, "c": 5.709, "beta": 108.62}, "sites": [["Na", "1a", 0, 0, 0], ["Na", "1e", 0.5, 0.5, 0], ["Ni", "1f", 0, 0.5, 0.5], ["Hf", "1g", 0.5, 0, 0.5], ["O", "2m", 0.2408, 0, 0.7046], ["O", "2n", 0.2744, 0.5, 0.2889]], "relaxed_in": "r²SCAN+U (U = 2.4 eV on Ni)", "starting_structure": "a calculated one from the Alexandria database"}, "values": {"band_gap_eV": 4.85, "gap_type": "indirect, but nearly direct", "least_direct_gap_eV": 4.87, "band_gap_with_spin_orbit_eV": 4.85, "sizes_of_the_largest_moments_within_atomic_spheres_μB": {"Ni": 1.71}}, "ground_state": {"method": "r²SCAN+U", "program": "dft", "energy_above_hull_meV_per_atom": 40, "band_gap_eV": 3.73, "band_gap_with_spin_orbit_eV": 3.73, "magnetic_order": "antiferromagnetic"}, "notes_on_the_results": {"notes": ["Spin–orbit coupling doesn't change the gap in r²SCAN+U on this structure, and so is taken not to change HSE06's."]}, "run_times": {"this_property": ["HSE06 single point with band energies (16 atoms, 32 k-points, bands at 7 k-points, spin-polarised): 40 s on 16 vCPUs (Intel Xeon)."]}}